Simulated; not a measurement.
{"formula": "CsYCdSe3", "space_group": "Cmcm", "property": "doping limits", "method": {"name": "r²SCAN+rVV10 supercells of the charged native defects, at one k-point, corrected for their size, and set against HSE06's band edges", "program": "VASP 6.6.1, with our DFT code for the band edges and the permittivity, and pydefect 0.10.1 for the correction", "known_error": "Where two crystals' limits differed by 0.75 eV or more, the one with the lower value had reached the higher measured carrier density in 26 of 26 p-type pairs, mostly against three oxides, and 36 of 47 n-type ones, and in wide gaps the limits can be too hopeful by 0.7 eV or more."}, "notes": ["The limits are from vacancies of Cs, Y, Cd and Se; interstitial Cs, Y, Cd and Se; the antisites Se on Cs, Se on Y, Se on Cd, Cs on Se, Y on Se, Y on Cs, Y on Cd, Cd on Se, Cd on Cs, Cs on Y, Cs on Cd and Cd on Y. Net charges are in brackets, with any spin. With its electrons paired, each is taken at its usual charges, or, if it has none, at growing charges of both signs, up to one that is too great for it, and beyond 4 only as far as its ions' full charges lead. Unpaired electrons are tried where one of those states has a level for them. A listed state needn't be the defect's stable one anywhere in the gap, and at a high charge may include carriers that the host traps beside it. The supercell has 48 atoms, and its images lie 10.2 Å apart. There, at one mean-value k-point, away from Γ, VASP relaxed 126 defect structures with PBEsol, and then, with r²SCAN+rVV10, each defect's best at each charge that it held. A relaxation stops, often at its first step in the second functional, once it is predicted to gain under 4 meV more in the first or 8 meV in the second, and that gain is counted. One that runs out of steps may have up to 50 meV left. The size correction (after Kumagai and Oba) uses a static permittivity of 7.0 to 13.3 by axis.", "A limit is the Fermi level at which the first of these native defects costs nothing, and says nothing of whether a dopant dissolves or is shallow.", "The remaining notes are on the crystal's structure and ground state.", "The gap in r²SCAN+rVV10 is typically 20 to 30% too narrow, by our tests."], "values": {"host_band_gap_eV": 3.14, "p_type_limit_above_valence_band_eV": 0.04, "n_type_limit_below_conduction_band_eV": 0.76, "growth_for_these_limits": "the best for each doping"}, "structure": {"cell": {"a": 4.247, "b": 15.82, "c": 11.094}, "sites": [["Cs", "4c", 0, 0.2571, 0.25], ["Y", "4a", 0, 0, 0], ["Cd", "4c", 0, 0.5431, 0.25], ["Se", "4c", 0, 0.9407, 0.25], ["Se", "8f", 0, 0.379, 0.5444]], "relaxed_in": "r²SCAN+rVV10", "starting_structure": "a measured one from the Crystallography Open Database"}, "ground_state": {"method": "r²SCAN+rVV10", "program": "our DFT code", "energy_above_hull_meV_per_atom": 0, "magnetic_order": "none"}, "notes_on_the_results": {"notes": ["Aligned by the mean electrostatic potential, HSE06's valence-band top lies 0.28 eV below r²SCAN+rVV10's, and its conduction-band bottom 0.19 eV above r²SCAN+rVV10's, whose gap is 2.66 eV with the supercell's settings. The chemical potentials are bounded by the crystal's competing phases, calculated in our DFT code with r²SCAN+rVV10 at 0 K. Any lower form of its own formula is ignored.", "p-type limit: 0.04 eV, counted from the valence-band top into the gap. With the Fermi level there, interstitial Cd (2+) costs nothing. The mean of this limit and that from DD-RSH-CAM's edge is too near zero to tell whether p-type doping is hindered. This is in the growth that favours p-type doping most, with chemical potentials, counted from the elements at 0 K, of −2.47 eV for Cs, −5.59 eV for Y, −1.43 eV for Cd and −0.06 eV for Se, in equilibrium with solid CsYSe₂ (structure by analogy), solid Cs₂Se₅ from the Materials Project and solid CsYSe₄ from Alexandria. The limit depends on how stable solid CsYSe₂ and solid CsYSe₄ really are, for which only a predicted structure was used.", "In that growth, with the Fermi level at the valence-band top, the formation energies, in the order in which the donors would pin it, are −0.07 eV for interstitial Cd (2+), 0.48 eV for Se on Cd (2+), 1.24 eV for Cs on Se (3+), 0.87 eV for the Se vacancy (2+), 1.38 eV for interstitial Y (3+), 0.62 eV for Se on Y (+), 3.51 eV for Y on Se (5+), 0.74 eV for Y on Cd (+), 1.60 eV for Y on Cs (2+), 0.86 eV for Se on Cd (+, spin 1/2), 3.87 eV for Y on Se (4+, spin 1/2), 1.95 eV for Cs on Se (2+, spin 1/2), 1.07 eV for Cd on Cs (+), 2.44 eV for Cd on Se (2+), 1.36 eV for Se on Cs (+), 1.41 eV for interstitial Cs (+), 3.01 eV for interstitial Y (2+, spin 1/2), 4.67 eV for Y on Se (3+), 1.59 eV for interstitial Cd (+, spin 1/2), 1.78 eV for the Se vacancy (+, spin 1/2), 5.51 eV for Y on Se (2+, spin 1/2), 2.88 eV for Cs on Se (+), 3.60 eV for Cd on Se (+, spin 1/2), 3.73 eV for Y on Cs (+, spin 1/2) and 7.06 eV for Y on Se (+). Interstitial Cd (2+) has 4 Se at 2.63 to 2.97 Å.", "n-type limit: 0.76 eV, counted from the conduction-band bottom into the gap. With the Fermi level there, the Cd vacancy (2−) costs nothing. This is in the growth that favours n-type doping most, with chemical potentials, counted from the elements at 0 K, of −1.93 eV for Cs, −3.39 eV for Y, 0.00 eV for Cd and −1.45 eV for Se, in equilibrium with elemental Cd, solid CdSe from the Materials Project and solid CsY₃Se₅ (structure by analogy).", "In that growth, with the Fermi level at the conduction-band bottom, the formation energies, in the order in which the acceptors would pin it, are −1.53 eV for the Cd vacancy (2−), −0.67 eV for Cd on Y (−), −0.54 eV for the Cs vacancy (−), −1.54 eV for the Y vacancy (3−), −0.54 eV for Cd on Y (2−, spin 1/2), −0.34 eV for Cs on Y (2−), 0.26 eV for Se on Cs (3−), 0.41 eV for Se on Y (3−), 0.34 eV for the Y vacancy (2−, spin 1/2), 0.82 eV for the Se vacancy (2−), 0.94 eV for Se on Cs (2−, spin 1/2), 1.92 eV for Cd on Se (3−, spin 1/2), 1.35 eV for interstitial Se (2−), 0.78 eV for the Cd vacancy (−, spin 1/2), 1.66 eV for Cd on Se (2−), 0.96 eV for the Se vacancy (−, spin 1/2), 1.92 eV for Se on Y (2−, spin 1/2), 3.85 eV for Cs on Se (3−), 1.55 eV for Se on Cs (−), 1.77 eV for Cs on Cd (−), 5.32 eV for Y on Se (3−), 3.68 eV for Cs on Se (2−, spin 1/2), 2.11 eV for interstitial Se (−, spin 1/2), 2.23 eV for Cd on Se (−, spin 1/2), 4.47 eV for Y on Se (2−, spin 1/2), 2.24 eV for Cs on Y (−, spin 1/2), 3.11 eV for Se on Y (−), 3.69 eV for Cs on Se (−) and 4.87 eV for Y on Se (−, spin 1). Where a defect costs more at a greater charge, by these energies it never takes that charge with the Fermi level in the gap. For Se on Y (5−) and a lower form of Y on Se (3−) there is only a rough estimate from PBEsol, by which each would pin the Fermi level later. Around the Cd vacancy (2−), its 4 nearest Se (at first 2.59 to 2.67 Å away) move about 0.05 Å inwards.", "HSE06 often falls short in a gap this wide. DD-RSH-CAM, a hybrid whose exact exchange follows the crystal's screening in r²SCAN, puts the band edges 3.8 eV apart, by our DFT code and without spin–orbit coupling. With its edges in place of HSE06's, the same defects would give a p-type limit of 0.37 eV and an n-type limit of 1.07 eV. In our tests on four oxides and nitrides, published n-type limits lay within about 0.2 eV of DD-RSH-CAM's, and three p-type ones between the two hybrids'.", "Se on Cs (3+), Se on Cs (2+), Se on Y (3+), Se on Y (2+), Se on Cd (4+), Se on Cd (3+), Cd on Se (4+) and Cd on Se (3+) are left out, since each doesn't hold that charge here, and takes electrons from the valence band or from distant atoms. Cd on Se (4−) is left out, since it doesn't hold that charge here, and gives electrons to the conduction band or to distant atoms. Whether a defect holds a charge was tested only in PBEsol or r²SCAN, so a state that is left out might be held with the Fermi level between r²SCAN's band edge and HSE06's. The p-type limit lies beyond r²SCAN's own band edge, so such a state could pin the Fermi level sooner. A hole or an electron in a wide orbital that is made of a band's own states is taken to move with that band's edge from r²SCAN to HSE06. The formation energies above include that change, which is 0.28 eV for Cs on Y (−, spin 1/2)."]}, "run_times": {"this_property": ["Our DFT code, r²SCAN single point, 2 runs (12 atoms): 15 s (24 k-points) and 19 s (120 k-points) on 4 vCPUs (AMD EPYC).", "Our DFT code, r²SCAN single point with band energies (12 atoms, 24 k-points, bands at 49 k-points): 9 s on 16 vCPUs (Intel Xeon).", "Our DFT code, r²SCAN single point with band energies (12 atoms, 24 k-points, bands at 8 k-points): 12 s on 4 vCPUs (AMD EPYC).", "Our DFT code, HSE06 single point with band energies (12 atoms, 24 k-points, bands at 1 k-point): 77 s on 16 vCPUs (AMD EPYC).", "Our DFT code, r²SCAN single point with band energies (12 atoms, 81 k-points, bands at 4 k-points): 21 s on 4 vCPUs (Intel Xeon).", "Our DFT code, r²SCAN DFPT Γ-point phonons, permittivity and Born charges with their ground state (12 atoms, 40 k-points, further k-points of its own for the field's response): 59 s on 16 vCPUs (AMD EPYC).", "pydefect, finite-size charge corrections, 181 runs: 1 to 4 s each on 4 vCPUs, summing to 6.8 min.", "Our DFT code, r²SCAN DFPT permittivity and Born charges with their ground state (12 atoms, 40 k-points, further k-points of its own for the field's response): 32 s on 16 vCPUs (AMD EPYC).", "Our DFT code, RPA@r²SCAN dielectric matrix at one q-point with its ground state (12 atoms, 3 k-points, 1,555 empty bands, 150 eV screening cutoff): 29 s on 16 vCPUs (AMD EPYC).", "Our DFT code, DD-RSH-CAM single point (12 atoms, 24 k-points): 56 s on 16 vCPUs (AMD EPYC).", "Our DFT code, DD-RSH-CAM's screened stand-in single point with band energies (12 atoms, 24 k-points, bands at 1 k-point): 69 s on 16 vCPUs (AMD EPYC).", "Its runs, timed or not, include those on the perfect crystal, and any on an element, but not those behind its hull of competing phases."]}}